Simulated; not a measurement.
{"title": "Si (second layer) + Ge (top layer) → Si (top layer) + Ge (second layer), on Cl-covered Ge(001)-2×1", "sort": "direct exchange between the top two layers", "process": "epitaxy on Ge from the vapour, or its doping, pretreatment or contamination", "equation": "Si (second layer) + Ge (top layer) → Si (top layer) + Ge (second layer)", "surface": "Cl-covered Ge(001)-2×1: rows of dimers, eight to a cell. Each dangling bond bears Cl.", "series": [{"series": "direct exchange between the top two layers, as the cover changes (dopant: Si; crystal: Ge; face: (001)-2×1)", "what_changes": "the cover", "here": "Cl"}, {"series": "direct exchange between the top two layers, as the dopant changes (crystal: Ge; face: (001)-2×1; cover: Cl)", "what_changes": "the dopant", "here": "Si"}], "method": {"slab": "The slab has 7 atomic layers, and was built at the bulk's r²SCAN+rVV10 lattice constants. Its lowest two layers are held, as is the underside's ending of H. The top's reconstruction and cover were chosen, and weren't tested against others. For this record DFT relaxed all but the 64 held atoms of the slab's 160 (Ge₁₁₁SiH₃₂Cl₁₆), in a periodic cell of 16.00 by 16.00 Å at 90° (2.56 nm²) that is 25 Å high.", "dft": "Plane-wave PAW DFT in our DFT code, with a cutoff of 510 eV (around which the plane waves fade out), the single k-point (0.25, 0.25), Gaussian smearing of 0.02 eV and a dipole correction. Structures were converged on r²SCAN+rVV10's own forces, to 0.03 eV/Å unless a doubt says otherwise, by our optimiser, in which a learned potential only chooses the next point. Each energy is then a single point with a search for lower electronic states, magnetic ones included. The values in HSE06-D3(BJ), rev-vdW-DF2 and RPBE are such single points on r²SCAN+rVV10's structures, and not those methods' own minima or saddles. RPBE has no dispersion term, so can put a state that dispersion binds, as it does a large adsorbed molecule, far too high.", "search": "Paths were searched with the potential PET-MAD (PET-MAD-S 1.6, learned from r²SCAN without spin), with D3(BJ) added. It relaxed 32 chains of images to 2 given ends, and found 32 paths, repeats included. 6 of the lowest paths were then tried in DFT. The record gives one that runs downhill from the gas if there is one, and otherwise the lowest, preferring those without side reactions. Each saddle has a negative curvature in DFT, and was followed down on both sides. A lower path, or another reaction altogether, may exist.", "zero_point_terms": "They are harmonic, from the vibrations of 8 atoms at and around the reacting bonds, with all the others held. Each is for r²SCAN+rVV10's own states, and needn't suit a method whose value is between others.", "warnings": "The optimiser's points go through the program's interface for dynamics, which can warn of a trajectory's energy whenever the search jumps to an unrelated structure. A real change of electronic state at a given structure shows against its single point, and is then listed as a doubt."}, "known_errors": ["This sort of step hasn't been checked against measurements. Where 17 of our saddles' energies from the gas were set against experiments, mostly for small molecules on silicon and metals, r²SCAN+rVV10 was off by 0.38 eV on average (70% of their mean size), and too low in 16. On the same structures the error was 0.30 eV (55%) in rev-vdW-DF2, 0.28 eV (51%) in RPBE.", "In 94 random steps of this kind, a second search with two to four times the tries found a path more than 0.1 eV lower, or one with no barrier, in 6, where barriers averaged 1.0 eV. Six slower ones hadn't ended, and neither search can find a mechanism that wasn't among its routes.", "On our structures, mostly of non-metals, VASP's single points repeated 133 of r²SCAN+rVV10's barriers to 0.008 eV on average (1% of their mean size), and 159 reaction energies to 0.012 eV (1%). A finer k-mesh moved such values by under 0.01 eV on average (under 1%), and by 0.17 eV at most.", "Energies are electronic ones, extrapolated to no smearing, with no zero-point, thermal or entropy terms and no spin–orbit coupling. They hold for this slab and coverage, and the slab's size wasn't varied for this case."], "reacting_bonds": {"site_and_mechanism": "the two bonded atoms swap places directly, with no adatom or vacancy to help"}, "outcome": "Three saddles were found on the path.", "values": [{"quantity": "barrier", "definition": "The energy of saddle 2 less that of the surface before the step. It's the path's largest rise from a minimum to a later saddle.", "eV": {"r²SCAN+rVV10": 2.53, "HSE06-D3(BJ)": 2.66, "rev-vdW-DF2": 2.04, "RPBE": 2.3}, "agreement": "The slab's 3 methods with dispersion span 0.62 eV, or 25% of r²SCAN+rVV10's value.", "zero_point_term_to_add_eV": {"r²SCAN+rVV10": -0.03}}, {"quantity": "reverse barrier", "definition": "The energy of saddle 2 less that of the path's end. It's the largest such rise on the way back from the path's end.", "eV": {"r²SCAN+rVV10": 2.91, "HSE06-D3(BJ)": 3.03, "rev-vdW-DF2": 2.39, "RPBE": 2.63}, "agreement": "The slab's 3 methods with dispersion span 0.64 eV, or 22% of r²SCAN+rVV10's value.", "zero_point_term_to_add_eV": {"r²SCAN+rVV10": -0.04}}, {"quantity": "reaction energy", "definition": "The energy of the path's end less that of the surface before the step. It's negative where the step releases energy. The product is the minimum in which this path ends, and may not be the lowest.", "eV": {"r²SCAN+rVV10": -0.38, "HSE06-D3(BJ)": -0.36, "rev-vdW-DF2": -0.36, "RPBE": -0.33}, "agreement": "The slab's 3 methods with dispersion agree on the sign, and span 0.02 eV, or 5% of r²SCAN+rVV10's value. RPBE, without dispersion, has the same sign as r²SCAN+rVV10.", "zero_point_term_to_add_eV": {"r²SCAN+rVV10": 0.0}}], "rate_constants": {"about": "log₁₀ of rates in s⁻¹ over one saddle at one site, by harmonic transition-state theory. Each takes its method's energies, and r²SCAN+rVV10's quantum vibrations of the atoms that the zero-point terms cover, with those under 50 cm⁻¹ raised to that. The spread is that of the methods with dispersion. It isn't the whole error, since tunnelling, other paths, anharmonic motion and the other atoms' entropy are left out. None is given where a barrier is too low for the theory, or from a molecule that the method binds by under 3kT. They haven't been checked against measurements, and aren't rates of growth or etching.", "tables": [{"of": "From the surface before the step over saddle 2.", "rates": [{"celsius": 300, "log10_per_second": {"r²SCAN+rVV10": -8.7, "HSE06-D3(BJ)": -9.9, "rev-vdW-DF2": -4.4, "RPBE": -6.7}, "spread_in_decades": 5.5}, {"celsius": 400, "log10_per_second": {"r²SCAN+rVV10": -5.4, "HSE06-D3(BJ)": -6.4, "rev-vdW-DF2": -1.7, "RPBE": -3.7}, "spread_in_decades": 4.7}, {"celsius": 500, "log10_per_second": {"r²SCAN+rVV10": -3.0, "HSE06-D3(BJ)": -3.8, "rev-vdW-DF2": 0.3, "RPBE": -1.4}, "spread_in_decades": 4.1}]}, {"of": "Backwards from the path's end over saddle 2.", "rates": [{"celsius": 300, "log10_per_second": {"r²SCAN+rVV10": -11.9, "HSE06-D3(BJ)": -12.9, "rev-vdW-DF2": -7.4, "RPBE": -9.4}, "spread_in_decades": 5.5}, {"celsius": 400, "log10_per_second": {"r²SCAN+rVV10": -8.1, "HSE06-D3(BJ)": -9.0, "rev-vdW-DF2": -4.2, "RPBE": -6.0}, "spread_in_decades": 4.8}, {"celsius": 500, "log10_per_second": {"r²SCAN+rVV10": -5.3, "HSE06-D3(BJ)": -6.1, "rev-vdW-DF2": -1.9, "RPBE": -3.5}, "spread_in_decades": 4.2}]}]}, "states": {"about": "All of these are r²SCAN+rVV10's, unless a key names another method. An atom's number is its place in the cell, and a bonded neighbour is any atom within about 1.3 times the sum of the covalent radii, which at a saddle can be a mere contact. Energies count from the surface before the step, with any arriving gas far away. An imaginary wavenumber is from DFT's curvature along a direction that the optimiser's model gave, so its size is a lower limit. Bader's charges are left out where their basins were doubtful, and on a slab with covalent bonds between like atoms, where their signs can mislead. Löwdin's are on another scale, and are too positive by the electrons that their orbitals miss, as their mean shows. A slab's gap and edges are those of the whole thin slab at its k-points, surface states and underside included, so they aren't the material's own. Those points omit Γ, so they can overstate even the slab's gap, and serve only to compare states. The dipole is the whole cell's, and is positive where its positive end is on top.", "in_order": [{"state": "the surface before the step", "is": "a minimum", "energy_eV": 0.0, "bonded_neighbours_Å": {"Si23": "Ge39 2.41, Ge11 2.41, Ge7 2.41, Ge38 2.43", "Ge11": "Cl159 2.15, Si23 2.41, Ge27 2.45, Ge12 2.52"}, "loewdin_charges_e": {"Si23": 0.09, "Ge11": 0.3, "mean of all atoms": 0.03}, "gap_eV": {"r²SCAN+rVV10": 1.75, "HSE06-D3(BJ)": 2.15}, "band_edges_from_the_vacuum_eV": {"r²SCAN+rVV10": {"highest_filled": -6.6, "lowest_empty": -4.85}, "HSE06-D3(BJ)": {"highest_filled": -6.86, "lowest_empty": -4.71}}, "dipole_e_Å": -2.05}, {"state": "the path's start", "is": "a minimum", "energy_eV": 0.0}, {"state": "saddle 1", "is": "a saddle", "energy_eV": 1.45, "imaginary_wavenumber_per_cm": 128, "bonded_neighbours_Å": {"Si23": "Cl159 2.30, Ge11 2.33, Ge7 2.42, Ge38 2.43, Ge39 2.62", "Ge11": "Si23 2.33, Ge27 2.41, Ge12 2.52"}, "loewdin_charges_e": {"Si23": 0.32, "Ge11": 0.24, "mean of all atoms": 0.03}, "gap_eV": {"r²SCAN+rVV10": 0.93, "HSE06-D3(BJ)": 1.33}, "dipole_e_Å": -1.98, "other_bonds_since_the_reactants": "Si23–Cl159 formed, and Ge11–Cl159 parted"}, {"state": "intermediate 1", "is": "a minimum", "energy_eV": 0.89, "other_bonds_since_the_reactants": "Ge11–Ge39 and Si23–Cl159 formed, and Ge11–Cl159 and Si23–Ge39 parted"}, {"state": "saddle 2", "is": "a saddle", "energy_eV": 2.53, "imaginary_wavenumber_per_cm": 91, "bonded_neighbours_Å": {"Si23": "Cl159 2.01, Ge11 2.26, Ge7 2.39", "Ge11": "Si23 2.26, Ge39 2.51, Ge27 2.55, Ge38 2.71"}, "loewdin_charges_e": {"Si23": 0.57, "Ge11": 0.02, "mean of all atoms": 0.03}, "gap_eV": {"r²SCAN+rVV10": 0.84, "HSE06-D3(BJ)": 1.18}, "dipole_e_Å": -1.97, "other_bonds_since_the_reactants": "Ge11–Ge38, Ge11–Ge39 and Si23–Cl159 formed, and Ge11–Ge12, Ge11–Cl159, Si23–Ge38 and Si23–Ge39 parted"}, {"state": "intermediate 2", "is": "a minimum", "energy_eV": 1.37, "other_bonds_since_the_reactants": "Ge11–Ge38, Ge11–Ge39, Ge12–Si23 and Si23–Cl159 formed, and Ge11–Ge12, Ge11–Cl159, Si23–Ge38 and Si23–Ge39 parted"}, {"state": "saddle 3", "is": "a saddle", "energy_eV": 2.08, "imaginary_wavenumber_per_cm": 155, "bonded_neighbours_Å": {"Si23": "Cl159 2.02, Ge11 2.27, Ge12 2.49, Ge7 2.69", "Ge11": "Si23 2.27, Ge38 2.44, Ge39 2.46, Ge7 3.01"}, "loewdin_charges_e": {"Si23": 0.52, "Ge11": 0.08, "mean of all atoms": 0.03}, "gap_eV": {"r²SCAN+rVV10": 0.76, "HSE06-D3(BJ)": 1.06}, "dipole_e_Å": -1.96, "other_bonds_since_the_reactants": "Ge7–Ge11, Ge11–Ge38, Ge11–Ge39, Ge12–Si23 and Si23–Cl159 formed, and Ge11–Ge12, Ge11–Ge27, Ge11–Cl159, Si23–Ge38 and Si23–Ge39 parted"}, {"state": "the path's end", "is": "a minimum", "energy_eV": -0.38, "bonded_neighbours_Å": {"Si23": "Cl159 2.04, Ge11 2.40, Ge27 2.40, Ge12 2.47", "Ge11": "Si23 2.40, Ge39 2.46, Ge7 2.46, Ge38 2.47"}, "loewdin_charges_e": {"Si23": 0.44, "Ge11": -0.04, "mean of all atoms": 0.03}, "gap_eV": {"r²SCAN+rVV10": 1.74, "HSE06-D3(BJ)": 2.14}, "dipole_e_Å": -2.0, "other_bonds_since_the_reactants": "Ge7–Ge11, Ge11–Ge38, Ge11–Ge39, Ge12–Si23, Si23–Ge27 and Si23–Cl159 formed, and Ge7–Si23, Ge11–Ge12, Ge11–Ge27, Ge11–Cl159, Si23–Ge38 and Si23–Ge39 parted"}]}, "structures": {"about": "Positions in Å of the reacting groups and the atoms that hold them, with the vacuum along +z. The slab is periodic in its plane, so two bonded atoms may be printed a cell apart. The minima and saddles are r²SCAN+rVV10's.", "the path's start": "Ge7 8.72 4.04 15.29; Ge11 8.72 7.96 15.29; Ge12 11.24 8.00 15.33; Si23 8.11 6.00 14.04; Ge27 8.09 9.99 14.07; Ge38 6.03 6.00 12.78; Ge39 9.99 6.00 12.54; Cl159 7.95 7.95 17.30", "saddle 1": "Ge7 8.76 4.03 15.35; Ge11 8.88 8.03 15.01; Ge12 11.38 8.01 15.32; Si23 7.85 6.04 14.37; Ge27 8.07 10.08 14.04; Ge38 6.01 5.99 12.80; Ge39 9.81 5.97 12.63; Cl159 6.59 6.71 16.17", "saddle 2": "Ge7 8.89 3.63 15.63; Ge11 8.25 7.23 13.97; Ge12 11.12 7.98 15.68; Si23 7.68 5.69 15.52; Ge27 8.07 9.77 13.86; Ge38 6.07 6.06 12.87; Ge39 10.05 6.14 12.60; Cl159 6.51 6.13 17.09", "saddle 3": "Ge7 9.05 4.17 15.60; Ge11 8.01 6.37 13.83; Ge12 11.34 7.78 15.39; Si23 9.06 6.86 15.78; Ge27 8.02 9.68 14.26; Ge38 5.89 6.06 12.66; Ge39 10.06 5.99 12.52; Cl159 8.11 7.36 17.50", "the path's end": "Ge7 8.74 4.02 15.33; Ge11 8.10 6.04 14.08; Ge12 11.20 8.00 15.32; Si23 8.72 8.00 15.32; Ge27 8.10 9.96 14.08; Ge38 6.01 6.01 12.77; Ge39 10.00 6.00 12.53; Cl159 8.03 8.00 17.25"}, "run_times": ["r²SCAN+rVV10 relaxation in our DFT code, with the learned potential PET-MAD choosing the steps, 4 runs (160 atoms): 84 to 188 s each on 16 vCPUs (AMD EPYC).", "r²SCAN+rVV10 single point in our DFT code, with a search for lower electronic states, 11 runs (160 atoms): 240 to 837 s each on 16 vCPUs (AMD EPYC, Intel Xeon, Intel Xeon 6975P-C).", "search for the step's paths with the learned potential PET-MAD and D3(BJ) (160 atoms): 7,699 s on 16 vCPUs (AMD EPYC).", "r²SCAN+rVV10 search for saddles and their ends in our DFT code, with the learned potential PET-MAD choosing the steps (160 atoms): 13,893 s on 16 vCPUs (Intel Xeon).", "rev-vdW-DF2 single point in our DFT code, with a search for lower electronic states (160 atoms): 275 s on 16 vCPUs (Intel Xeon 6975P-C).", "RPBE single point in our DFT code, with a search for lower electronic states (160 atoms): 160 s on 16 vCPUs (AMD EPYC).", "a run of our DFT code that needed more memory, 2 runs (160 atoms): 376 to 785 s each on 16 vCPUs (AMD EPYC, Intel Xeon).", "HSE06-D3(BJ) single point in our DFT code, with a search for lower electronic states (160 atoms): 845 s on 32 vCPUs (AMD EPYC).", "rev-vdW-DF2 single points on 4 structures in our DFT code, with a search for lower electronic states (160 atoms): 2,311 s on 16 vCPUs (Intel Xeon).", "RPBE single points on 4 structures in our DFT code, with a search for lower electronic states (160 atoms): 1,160 s on 16 vCPUs (Intel Xeon).", "HSE06-D3(BJ) single points on 4 structures in our DFT code, with a search for lower electronic states (160 atoms): 9,994 s on 32 vCPUs (Intel Xeon).", "r²SCAN+rVV10 force constants by finite differences in our DFT code, 5 runs (160 atoms): 1,650 to 3,877 s each on 16 vCPUs (Intel Xeon)."]}